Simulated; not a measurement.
{"formula": "Li8NbO6", "space_group": "P-1", "property": "phonon spectrum", "method": {"name": "harmonic phonons by finite displacements in r²SCAN", "program": "The DFT code for the forces and phonopy 4.13 for the interpolation, with our own scripts for the force constants and sums", "known_error": "In our tests of r²SCAN on magnetic insulators, mostly with a U, the highest optical frequency at Γ, without any longitudinal shift, was typically 1% from the measured one and at worst 35% (17 crystals), and the entropy, which lacks the spins' part, up to 22% too low (4)."}, "notes": ["The force constants are from frozen waves at 8 distinct wavevectors, on a superlattice that is at least 10 Å across.", "The LO–TO splitting is from Born charges and ε∞ found by perturbation theory with PBEsol+U, on the crystal as relaxed in PBEsol+U, with a U of 3.5 eV on Nb, so the longitudinal modes and the highest frequency are less sure than the rest.", "The optical frequencies at Γ are without the shift of the longitudinal modes.", "The sums over the modes are given whether or not the crystal survives to each temperature, and leave out anharmonicity, thermal expansion and the spins' part.", "An instability between the calculated wavevectors could be missed, as could a weak one to a uniform strain.", "The Debye temperature is that of a Debye spectrum with the same mean frequency, and can lie far from the usual one, which rests on the sound waves.", "The dispersion's lines are in the reciprocal axes of the conventional cell, and run from Γ up to the wave that doubles the primitive cell. A point with * is interpolated, which is least sure for the lowest branches, and can make a real mode imaginary. At ζ = 0 the longitudinal modes have their shift for that direction.", "Wavevectors q are in the reciprocal axes of the conventional cell.", "The remaining notes are on the crystal's structure and ground state.", "r²SCAN can choose the wrong magnetic order, or give one to a crystal that really has none."], "caution": "The crystal's structure or ground state is in some doubt; see the notes after the results.", "structure": {"cell": {"a": 5.332, "b": 5.453, "c": 5.923, "alpha": 91.19, "beta": 115.77, "gamma": 118.99}, "sites": [["Li", "2i", 0.1283, 0.2356, 0.637], ["Li", "2i", 0.263, 0.496, 0.3671], ["Li", "2i", 0.2999, 0.6317, 0.9748], ["Li", "2i", 0.4117, 0.8973, 0.6461], ["Nb", "1a", 0, 0, 0], ["O", "2i", 0.1298, 0.9057, 0.754], ["O", "2i", 0.1564, 0.7628, 0.2437], ["O", "2i", 0.4812, 0.3912, 0.2403]], "relaxed_in": "r²SCAN", "starting_structure": "a calculated one from the Materials Project"}, "values": {"has_imaginary_modes": false, "highest_frequency_cm-1": 777, "optical_frequencies_at_gamma_cm-1": [189, 193, 200, 218, 221, 247, 263, 266, 266, 300, 311, 316, 329, 356, 369, 382, 387, 394, 401, 408, 417, 425, 450, 455, 460, 464, 471, 490, 506, 533, 538, 544, 545, 553, 574, 614, 617, 622, 630, 636, 652, 686], "highest_longitudinal_frequency_at_gamma_cm-1": 777, "frequencies_at_zone_boundary_cm-1": {"q = (1/2, 1/2, 0)": [102, 111, 155, 167, 180, 223, 223, 239, 242, 259, 271, 282, 302, 311, 319, 327, 333, 356, 358, 377, 380, 402, 403, 411, 414, 446, 450, 472, 478, 488, 497, 518, 522, 527, 547, 547, 576, 597, 606, 618, 632, 652, 676, 700, 757], "q = (1/2, 0, 1/2)": [109, 143, 164, 170, 184, 195, 200, 235, 258, 264, 284, 290, 298, 314, 321, 322, 343, 345, 354, 370, 384, 386, 404, 410, 421, 434, 455, 466, 475, 487, 499, 516, 523, 530, 551, 560, 586, 591, 593, 609, 632, 658, 681, 705, 766], "q = (0, 1/2, 0)": [110, 137, 160, 166, 188, 198, 222, 238, 243, 249, 293, 294, 310, 313, 322, 335, 335, 356, 361, 374, 377, 395, 407, 410, 419, 429, 443, 463, 477, 483, 484, 517, 525, 527, 554, 563, 588, 601, 608, 615, 627, 651, 680, 696, 748], "q = (1/2, 0, 0)": [125, 153, 170, 174, 183, 201, 214, 223, 243, 250, 267, 278, 291, 309, 321, 328, 347, 353, 361, 391, 393, 400, 408, 411, 423, 450, 456, 468, 473, 474, 500, 513, 527, 532, 537, 567, 574, 592, 598, 638, 638, 644, 676, 685, 754], "q = (0, 1/2, 1/2)": [129, 138, 166, 180, 181, 197, 224, 228, 251, 263, 265, 284, 286, 301, 306, 326, 336, 340, 376, 385, 390, 395, 409, 410, 438, 441, 461, 462, 476, 484, 502, 503, 520, 534, 537, 561, 595, 605, 608, 619, 623, 641, 675, 680, 759], "q = (0, 0, 1/2)": [130, 137, 143, 159, 175, 176, 220, 228, 238, 259, 260, 274, 289, 309, 329, 333, 364, 374, 374, 387, 405, 408, 409, 436, 445, 453, 455, 472, 473, 476, 479, 514, 533, 542, 559, 559, 584, 603, 610, 618, 622, 632, 648, 696, 724], "q = (1/2, 1/2, 1/2)": [133, 145, 173, 175, 179, 198, 225, 228, 248, 255, 282, 289, 301, 311, 324, 333, 338, 346, 371, 374, 396, 402, 404, 410, 417, 422, 458, 464, 479, 491, 495, 518, 522, 530, 543, 568, 571, 596, 597, 631, 635, 648, 669, 683, 774]}, "dispersion_cm-1": {"(ζ, 0, 0)": {"ζ = 0": [0, 0, 0, 189, 200, 204, 218, 231, 247, 264, 266, 281, 300, 311, 318, 356, 361, 376, 382, 389, 394, 401, 408, 417, 425, 453, 455, 460, 466, 471, 490, 517, 533, 544, 545, 553, 573, 614, 615, 622, 629, 636, 652, 686, 743], "ζ = 1/4*": [86, 90, 142, 176, 191, 204, 216, 228, 252, 254, 275, 284, 290, 304, 321, 325, 347, 357, 378, 384, 402, 407, 414, 419, 429, 438, 455, 460, 470, 476, 498, 510, 530, 532, 548, 558, 579, 598, 612, 623, 636, 646, 656, 695, 745], "ζ = 1/2": [125, 153, 170, 174, 183, 201, 214, 223, 243, 250, 267, 278, 291, 309, 321, 328, 347, 353, 361, 391, 393, 400, 408, 411, 423, 450, 456, 468, 473, 474, 500, 513, 527, 532, 537, 567, 574, 592, 598, 638, 638, 644, 676, 685, 754]}, "(0, ζ, 0)": {"ζ = 0": [0, 0, 0, 189, 197, 200, 218, 230, 248, 265, 266, 297, 300, 311, 321, 356, 356, 369, 382, 389, 394, 401, 414, 417, 425, 452, 455, 460, 464, 471, 490, 511, 533, 538, 545, 553, 574, 614, 617, 622, 625, 636, 652, 686, 753], "ζ = 1/4*": [76, 90, 135, 164, 191, 208, 210, 227, 249, 271, 280, 291, 301, 305, 320, 337, 348, 370, 373, 382, 393, 394, 403, 411, 432, 434, 447, 458, 474, 486, 490, 509, 519, 536, 550, 561, 590, 598, 615, 618, 624, 648, 667, 690, 751], "ζ = 1/2": [110, 137, 160, 166, 188, 198, 222, 238, 243, 249, 293, 294, 310, 313, 322, 335, 335, 356, 361, 374, 377, 395, 407, 410, 419, 429, 443, 463, 477, 483, 484, 517, 525, 527, 554, 563, 588, 601, 608, 615, 627, 651, 680, 696, 748]}, "(0, 0, ζ)": {"ζ = 0": [0, 0, 0, 189, 193, 200, 218, 222, 248, 263, 266, 266, 300, 311, 321, 356, 364, 382, 387, 394, 401, 402, 412, 417, 425, 455, 460, 461, 471, 478, 490, 533, 536, 544, 545, 553, 571, 614, 617, 622, 629, 635, 652, 686, 726], "ζ = 1/4*": [74, 85, 123, 164, 184, 196, 212, 224, 247, 257, 267, 269, 287, 315, 337, 346, 363, 381, 384, 389, 397, 404, 411, 425, 442, 445, 453, 457, 468, 488, 495, 523, 532, 542, 552, 554, 577, 609, 613, 620, 625, 635, 651, 691, 725], "ζ = 1/2": [130, 137, 143, 159, 175, 176, 220, 228, 238, 259, 260, 274, 289, 309, 329, 333, 364, 374, 374, 387, 405, 408, 409, 436, 445, 453, 455, 472, 473, 476, 479, 514, 533, 542, 559, 559, 584, 603, 610, 618, 622, 632, 648, 696, 724]}}, "density_of_states": {"bin_width_cm-1": 40, "percent_of_modes": [0, 0, 2, 4, 6, 6, 7, 7, 7, 8, 9, 8, 7, 7, 6, 7, 4, 2, 1, 1]}, "mean_frequency_cm-1": 411, "mean_frequency_by_element_cm-1": {"Li": 443, "Nb": 229, "O": 397}, "debye_temperature_of_the_mean_frequency_K": 788, "widest_gap_cm-1": 14, "branch_groups": [{"branches": 44, "range_cm-1": [0, 705], "kinetic_energy_percent": {"Li": 53, "O": 40}}, {"branches": 1, "range_cm-1": [719, 777], "kinetic_energy_percent": {"O": 52, "Li": 47}}], "zero_point_energy_meV_per_atom": 76.4, "vibrational_free_energy_meV_per_atom": {"50 K": 76, "100 K": 76, "200 K": 71, "298 K": 59, "600 K": -11, "1000 K": -157}, "vibrational_entropy_J_per_K_mol_atoms": {"50 K": 0.3, "100 K": 2.1, "200 K": 8.2, "298 K": 14.4, "600 K": 28.9, "1000 K": 40.9}, "isochoric_heat_capacity_J_per_K_mol_atoms": {"50 K": 1.0, "100 K": 4.9, "200 K": 13.1, "298 K": 17.9, "600 K": 22.8, "1000 K": 24.1}, "isochoric_specific_heat_at_298_K_J_per_g_K": 1.1, "mean_on_site_force_constant_N_per_m": {"Li": 91, "Nb": 406, "O": 171}, "rms_displacement_along_one_axis_at_298_K_Å": {"Li": 0.109, "Nb": 0.061, "O": 0.08}, "rms_displacement_along_one_axis_at_0_K_Å": {"Li": 0.081, "Nb": 0.033, "O": 0.057}, "rms_displacement_by_axis_at_298_K_Å": {"Li": {"a": 0.111, "b": 0.114, "c": 0.107}, "Nb": {"a": 0.064, "b": 0.06, "c": 0.06}, "O": {"a": 0.08, "b": 0.081, "c": 0.08}}}, "ground_state": {"method": "r²SCAN", "program": "dft", "energy_above_hull_meV_per_atom": 57, "magnetic_order": "antiferromagnetic"}, "notes_on_the_results": {"notes": ["The zone's boundary is listed only where a wave doubles the cell. The softest mode there has 46% of its kinetic energy on Nb, 29% on Li and 25% on O. Li moves furthest.", "The forces are those of its calculated antiferromagnetic order at 0 K.", "The remaining notes are on the crystal's structure and ground state.", "Without a U, the gap in r²SCAN of a compound with moments on an open d shell can be several times too narrow."]}, "run_times": {"this_property": ["r²SCAN single point, 217 runs (spin-polarised): from 31 s (30 atoms, 240 k-points) to 3.1 min (60 atoms, 120 k-points) on 16 vCPUs (AMD EPYC), summing to 5.2 h.", "PBEsol+U single point, 3 runs (30 atoms, spin-polarised): from 9 s (48 k-points) to 18 s (168 k-points) on 16 vCPUs (AMD EPYC), summing to 39 s.", "PBEsol+U search for the lowest filling of the orbitals (30 atoms, 12 k-points, spin-polarised, light settings): 35 s on 4 vCPUs (AMD EPYC).", "PBEsol+U relaxation (30 atoms, 48 k-points, spin-polarised, 6 steps): 17 s on 16 vCPUs (AMD EPYC).", "PBEsol+U single point with band energies, 3 runs (30 atoms, 168 k-points, spin-polarised): from 18 s (bands at 30 k-points) to 30 s (bands at 145 k-points) on 16 vCPUs (AMD EPYC), summing to 75 s.", "PBEsol+U DFPT permittivity and Born charges with their ground state (30 atoms, 75 k-points, 144-point k-mesh for the field's response in a reduced basis, spin-polarised): 4.5 min on 16 vCPUs (AMD EPYC).", "phonopy, phonon spectrum and thermal properties from given force constants (15 atoms): 12 s on 4 vCPUs (AMD EPYC).", "phonopy, phonon density of states from given force constants (15 atoms): 6 s on 4 vCPUs (AMD EPYC).", "phonopy, phonon dispersion from given force constants (15 atoms): 2 s on 4 vCPUs (AMD EPYC).", "Together these used 85 vCPU-hours."]}}